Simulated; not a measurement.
{"formula": "Ba5AcS6", "space_group": "C2/m", "property": "relaxed structure and formation energy", "method": {"name": "r²SCAN+rVV10", "program": "dft", "known_error": "On compounds with a large volume per atom in our tests, it missed measured formation enthalpies by 0.06 eV per atom and volumes by 1.7% on average."}, "notes": ["A learned potential took the relaxation's first steps, and DFT finished it. No distortion of lower symmetry was looked for, except any that an order of spins or orbitals brings, so the crystal may be unstable against one.", "The values with spin–orbit coupling rest on a further run, with no atom moved. All the others leave it out.", "The hull is built from a list of measured and predicted phases of these elements, in the same method. Most of those were relaxed by a learned potential and then loosely by DFT, which in a few left the potential's cell as it was.", "The states at the Fermi level are averaged over about 0.1 eV.", "A label such as Ba1 counts that element's sites, in the structure's order.", "The formation energy is relative to bcc Ba, fcc Ac and orthorhombic S₈.", "Our list of phases has no other structure of this formula, so none was compared.", "Actinium has no stable isotope, so this crystal is radioactive."], "values": {"formation_energy_eV_per_atom": -2.437, "energy_above_hull_meV_per_atom": 0, "cohesive_energy_eV_per_atom": 5.22, "band_gap_eV": 0.0, "states_at_fermi_level_per_eV_per_atom": 0.22, "unenhanced_sommerfeld_coefficient_mJ_per_K2_per_mol_of_atoms": 0.52, "density_g_per_cm3": 4.84, "volume_Å3_per_atom": 31.6, "magnetic_order": "none", "formation_energy_with_spin_orbit_eV_per_atom": -2.436, "band_gap_with_spin_orbit_eV": 0.0, "states_at_fermi_level_with_spin_orbit_per_eV_per_atom": 0.22, "dimensions_of_bonding": 3, "is_polar": false, "nearest_neighbours_Å": {"Ac–S": 3.05, "Ba–S": 3.16}, "neighbours": {"Ba1": "6 S (4 at 3.16 and 2 at 3.27 Å) [BaS₆ octahedron, angles 86 to 94°]", "Ba2": "6 S (2 at 3.16, 2 at 3.17 and 2 at 3.25 Å) [BaS₆ octahedron, angles 86 to 92°]", "Ba3": "6 S at 3.17 Å [BaS₆ octahedron, angles 86 to 92°]", "Ac": "6 S at 3.05 Å [AcS₆ octahedron]", "S1": "1 Ac at 3.05 Å and 5 Ba (4 at 3.17 and 1 at 3.27 Å)", "S2": "1 Ac at 3.05 Å and 5 Ba (2 at 3.16, 2 at 3.17 and 1 at 3.25 Å)"}, "lowest_mixture_of_other_formulas": [{"formula": "BaS", "space_group": "Fm-3m", "share_of_atoms": 0.75, "formation_energy_eV_per_atom": -2.448, "structure_is_from": "the Materials Project"}, {"formula": "BaAc2S3", "space_group": "P-3m1", "share_of_atoms": 0.25, "formation_energy_eV_per_atom": -2.376, "structure_is_by_analogy": true}], "energy_above_that_mixture_meV_per_atom": -7}, "structure": {"cell": {"a": 7.748, "b": 13.413, "c": 7.74, "beta": 109.48}, "sites": [["Ba", "2a", 0, 0, 0], ["Ba", "4g", 0, 0.3307, 0], ["Ba", "4h", 0, 0.1661, 0.5], ["Ac", "2d", 0, 0.5, 0.5], ["S", "4i", 0.2613, 0, 0.7439], ["S", "8j", 0.2409, 0.3397, 0.7419]], "relaxed_in": "r²SCAN+rVV10", "before_relaxation": {"source": "a calculated one from the Alexandria database", "space_group": "C2/m", "cell": {"a": 7.816, "b": 13.529, "c": 7.811, "beta": 109.48}, "sites": [["Ba", "2a", 0, 0, 0], ["Ba", "4g", 0, 0.331, 0], ["Ba", "4h", 0, 0.1662, 0.5], ["Ac", "2d", 0, 0.5, 0.5], ["S", "4i", 0.2625, 0, 0.7424], ["S", "8j", 0.2398, 0.3405, 0.7411]]}}, "notes_on_the_results": {"notes": ["Through their 6 S, Ba1 and Ba2 each share edges with 10 Ba and 2 Ac, and corners with 4 Ba (Ba–S–Ba 175 to 176°) and 2 Ac. Through its 6 S, Ba3 shares edges with 9 Ba and 3 Ac, and corners with 6 Ba (Ba–S–Ba 175 to 176°). Through its 6 S, Ac shares edges with 12 Ba, and corners with 6 Ba.", "The relaxed crystal is itself among the listed phases, one from Alexandria.", "No moments survive from a start with parallel spins.", "Its Fermi level lies about 0.6 eV above a gap of about 2.5 eV, with 1 electron between them for every 12 atoms."]}, "run_times": {"relaxation_and_ground_state": ["The learned potential PET-MAD, first guess at the structure, which DFT may not use (12 atoms): 19 s on 4 vCPUs (Intel Xeon).", "r²SCAN+rVV10 single point (12 atoms, 3×3×3 k-mesh, spin-polarised): 82 s on 4 vCPUs (Intel Xeon).", "r²SCAN+rVV10 single point, 3 runs (12 atoms): from 11 s (100 k-points, light settings) to 23 s (100 k-points, spin-polarised, light settings) on 16 vCPUs (Intel Xeon), summing to 55 s.", "r²SCAN+rVV10 relaxation (12 atoms, 108 k-points, 4 steps): 87 s on 16 vCPUs (Intel Xeon).", "r²SCAN+rVV10 single point with band energies (12 atoms, 5×5×5 k-mesh, bands at 189 k-points): 43 s on 16 vCPUs (Intel Xeon).", "r²SCAN+rVV10 single point with density of states (12 atoms, 4×4×4 k-mesh, 8×8×8 k-mesh for the density of states): 12 s on 16 vCPUs (AMD EPYC).", "r²SCAN+rVV10+SOC single point with density of states (12 atoms, 4×4×4 k-mesh, 8×8×8 k-mesh for the density of states): 1.9 min on 16 vCPUs (AMD EPYC).", "Together these used 90 vCPU-minutes."]}}